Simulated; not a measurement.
{"formula": "Ba2BiHfO6", "space_group": "I4/m", "property": "plasma frequency and Fermi velocity", "method": {"name": "r²SCAN", "program": "The DFT code and BoltzTraP2 26.3.1", "known_error": "In our tests on 28 metals, its plasma frequencies missed the measured ones by 13% in the median and were mostly too high, most of all in the magnets Fe and FeSn, at 1.7 and 2.6 times the measured."}, "notes": ["BoltzTraP2 interpolated the bands from 666 irreducible k-points. The sums over the Fermi surface are at 300 K, without spin–orbit coupling. The plasma frequency is Drude's, unscreened. All electrons are taken to have one mean free path λ, which isn't calculated. Correlations that make electrons heavier are left out."], "caution": "The crystal's structure or ground state is in some doubt; see the notes after the results.", "structure": {"cell": {"a": 6.02, "c": 8.613}, "sites": [["Ba", "4d", 0, 0.5, 0.25], ["Bi", "2a", 0, 0, 0], ["Hf", "2b", 0, 0, 0.5], ["O", "4e", 0, 0, 0.2589], ["O", "8h", 0.2208, 0.2972, 0]], "relaxed_in": "r²SCAN", "starting_structure": "a calculated one from the Alexandria database"}, "values": {"plasma_frequency_eV": 2.58, "rms_fermi_velocity_1e5_m_per_s": 3.99, "resistivity_times_mean_free_path_1e-16_ohm_m2": 30.1, "lowest_plasma_frequency_eV": 2.48, "highest_plasma_frequency_eV": 2.76, "resistivity_times_mean_free_path_along_best_axis_1e-16_ohm_m2": 26.3, "resistivity_times_mean_free_path_along_worst_axis_1e-16_ohm_m2": 32.5}, "ground_state": {"method": "r²SCAN", "program": "dft", "energy_above_hull_meV_per_atom": 63, "magnetic_order": "none"}, "notes_on_the_results": {"notes": ["The plasma frequency is 2.48 eV in the ab plane and 2.76 along c, with a root mean square of 2.58. On their own k-mesh, these sums have 0.25 states per eV and atom at the Fermi level.", "The resistivity times λ is 32.5 × 10⁻¹⁶ Ω m² in the ab plane and 26.3 along c, with a harmonic mean of 30.1.", "The remaining notes are on the crystal's structure and ground state.", "The crystal's relaxation began in space group P-1 with 10 atoms in the primitive cell, and ended within 0.03 Å of the higher symmetry of space group I4/m.", "By the formula's charges, its Bi has a partly filled s shell, so in the real crystal those ions may split into two valences and open a gap. In our tests BaBiO₃, SrBiO₃ and BiO₂ were metals with one Bi site, but had gaps in lower forms with two."]}, "run_times": {"this_property": ["r²SCAN single point with band energies, 3 runs (10 atoms, 7×7×7 k-mesh): from 20 s (bands at 260 k-points) to 32 s (bands at 666 k-points) on 16 vCPUs (AMD EPYC), summing to 74 s.", "BoltzTraP2, band interpolation and Boltzmann transport, 2 runs (10 atoms, 1 band): 2 s (260 irreducible k-points) and 3 s (666 irreducible k-points) on 4 vCPUs (Intel Xeon).", "Together these used 20 vCPU-minutes."]}}